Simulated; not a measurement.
{"formula": "CaLa2Pt", "space_group": "R3m", "property": "orbital make-up of the electronic states", "method": {"name": "r²SCAN, with Löwdin's projections of the states", "program": "our DFT code", "known_error": "In our tests on 61 crystals, our DFT code and VASP agreed within 0.05 eV on a centre and 1 point on a share nine times in ten, but another choice of orbitals often changes a share by 10 to 60% of itself, and typically moves a centre by 0.1 eV, or by 0.3 for an early metal's d and 0.7 for a metal's p."}, "notes": ["Our DFT code projects the states on free atoms' orbitals, made orthogonal by Löwdin's method, and our own script averages over energy, so counts and shares are approximate.", "A shell's centre is the mean energy of the middle 80% of its filled states, over all its element's atoms, and its marks are the means around their 10% and 90% points. Its count includes its share of the bonds, so a formally empty shell has one too.", "Energies are from the Fermi level, and states are counted down to −12 eV, or −17 for La 5d. A shell may have gaps between its marks, so its centre is a mean and needn't be a level. Weight in a distant band can pull a mark far out, and the centre too.", "Densities of states are of both spins, and are converged to about 5%, except beside narrow peaks and in dips. Those at the Fermi level are averaged over about 0.1 eV, so beside a steep edge they take in its tail.", "The rest of the states lies in shells that aren't named, such as most elements' outer s, or in no orbital, as between the atoms. Most metals' empty p shells aren't projected on, so their neighbours' counts and shares take in part of that weight.", "The empty d shell of Ca is projected on for the shares, and not for the counts.", "The d shells of Ca and La are wide enough to take in part of the neighbours' states, so their weight in the filled states and at the Fermi level can be too high.", "The f shell of La is empty in the free atom, so its count is mixed in from other states, and its weight in the filled states and at the Fermi level depends much on the projection.", "These states are calculated without spin–orbit coupling, which would split Pt 5d.", "The remaining notes are on the crystal's structure and ground state.", "r²SCAN can give a metal moments that are too large, or that the real one lacks, and can choose the wrong order."], "caution": "The crystal's structure or ground state is in some doubt; see the notes after the results.", "structure": {"cell": {"a": 4.186, "c": 30.01}, "sites": [["Ca", "3a", 0, 0, 0], ["La", "3a", 0, 0, 0.2224], ["La", "3a", 0, 0, 0.4459], ["Pt", "3a", 0, 0, 0.8347]], "relaxed_in": "r²SCAN", "starting_structure": "a calculated one from the Alexandria database"}, "values": {"filled_shells": {"La 5d": {"electrons_per_atom": 2.2, "centre_eV": -1.92, "lower_mark_eV": -4.3, "upper_mark_eV": -0.2}, "La 4f": {"electrons_per_atom": 0.2, "centre_eV": -2.42, "lower_mark_eV": -4.3, "upper_mark_eV": -0.1}, "Pt 5d": {"electrons_per_atom": 8.8, "centre_eV": -4.01, "lower_mark_eV": -4.5, "upper_mark_eV": -3.6}}, "states_at_the_fermi_level_per_eV_per_atom": 0.69, "mean_states_per_eV_per_atom_in_ranges_from_the_fermi_level": {"−1.5 to 0 eV": 0.72, "−0.3 to 0 eV": 1.21, "0 to 0.3 eV": 1.05, "0 to 1.5 eV": 1.56}, "shares_at_the_fermi_level_percent": {"La 5d": 57, "Ca 3d": 15, "La 4f": 5, "Pt 5d": 2, "the rest": 20}, "states_at_the_fermi_level_per_eV_per_atom_of_its_element": {"Ca 3d": 0.43, "La 5d": 0.8, "La 4f": 0.073, "Pt 5d": 0.056}}, "ground_state": {"method": "r²SCAN", "program": "our DFT code", "energy_above_hull_meV_per_atom": 86, "magnetic_order": "ferrimagnetic", "kind_of_order_is_decided_in_this_method": false}, "notes_on_the_results": {"notes": ["Within 1.5 eV of the Fermi level the density of states, per eV and atom and averaged over about 0.1 eV, is highest (2.16) at +0.85 eV. Within 1.5 eV of the Fermi level it is lowest (0.47) at the lower end of that range.", "The remaining notes are on the crystal's structure and ground state.", "The magnetic order is undecided, since the lowest states are too close to rank with confidence."]}, "run_times": {"this_property": ["Our DFT code, r²SCAN single point with density of states, 6 runs (4 atoms, 18×18×18 k-mesh for the density of states, spin-polarised): from 3.3 min (10×10×10 k-mesh) to 23 min (15×15×15 k-mesh) on 16 vCPUs (Intel Xeon), summing to 68 min.", "Of these, the runs added for the analysis of the shells (methods run: r²SCAN) used 9.9 vCPU-hours.", "Of these, the runs added for the analysis of the Fermi level (methods run: r²SCAN) used 8.2 vCPU-hours.", "A calculation may also rest on runs that weren't added for it."]}}